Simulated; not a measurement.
{"formula": "PbHClF2", "space_group": "P2_1/m", "property": "spin–orbit splittings at the band edges", "method": {"name": "r²SCAN with spin–orbit coupling", "program": "dft", "known_error": "In our tests on 11 semiconductors with no atom heavier than tellurium, r²SCAN's split-off energies were typically 5% under the measured ones (in Carrier and Wei, arXiv:cond-mat/0403409), while its gaps are usually too narrow, and its spin splittings have had only one test against measurement (Sakano et al., arXiv:1205.3005)."}, "notes": ["The bands, and so the gap, were made self-consistent with spin–orbit coupling, with no atom moved.", "The crystal has an inversion, which with time reversal keeps every level twofold, so no band's spins are split.", "Coordinates of k are in the reciprocal axes of the conventional cell.", "The remaining notes are on the crystal's structure and ground state.", "Without spin–orbit coupling, the gap in r²SCAN of a halide of Tl or Pb is typically about 10% too narrow.", "With spin–orbit coupling a gap in r²SCAN is usually too narrow, so it needn't be nearer the real one than the gap without."], "values": {"r²SCAN_gap_without_the_coupling_eV": 4.55, "r²SCAN_gap_with_the_coupling_eV": 4.01, "valence_top_at": "zone-boundary point k = (0, 0, 0.5)", "conduction_bottom_at": "zone-boundary point k = (0, 0, 0.5)", "valence_spin_splitting_meV": 0, "valence_spin_splitting_coefficient_α_eV_Å": 0, "conduction_spin_splitting_meV": 0, "conduction_spin_splitting_coefficient_α_eV_Å": 0}, "structure": {"cell": {"a": 5.249, "b": 4.203, "c": 7.212, "beta": 102.99}, "sites": [["Pb", "2e", 0.1592, 0.25, 0.25], ["H", "2e", 0.3765, 0.25, 0.8732], ["Cl", "2e", 0.7312, 0.25, 0.4429], ["F", "2e", 0.1158, 0.25, 0.8836], ["F", "2e", 0.5688, 0.25, 0.8779]], "relaxed_in": "r²SCAN", "starting_structure": "a calculated one from the Alexandria database"}, "ground_state": {"method": "r²SCAN", "program": "dft", "energy_above_hull_meV_per_atom": 0, "magnetic_order": "none"}, "notes_on_the_results": {"notes": ["Without the coupling, neither edge is a threefold level that lies clear of the other bands, so no split-off energy is given."]}, "run_times": {"this_property": ["r²SCAN+SOC single point with band energies (10 atoms, 60 k-points, with a search for the band edges over many further k-points): 17 s on 16 vCPUs (AMD EPYC)."]}}